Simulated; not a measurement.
{"formula": "C3H10Cl2N2Pt", "space_group": "Pbcm", "property": "electric field gradients and quadrupole couplings", "method": {"name": "r²SCAN+rVV10", "program": "dft", "known_error": "In our tests on 74 crystals, 83 quadrupole couplings of various elements lay typically 10% from the measured ones, and within 25% four times in five, though small ones can be far off."}, "notes": ["The gradients are for atoms at rest. Vzz is the tensor's principal value of largest size. A coupling is the size of eQVzz/h, for the isotope's tabulated quadrupole moment Q (Stone, IAEA, INDC(NDS)-0833, 2021). A site's number counts its element's sites in the structure's order.", "Spin–orbit coupling is left out, which can move the gradients at and beside Pt. In our tests it moved some heavy elements' by next to nothing, and Bi's in Bi₂Se₃ by over half.", "Our tests had no ²H, and no ¹⁴N in a molecule. Where water or a CH₃, NH₃ or NH₄ group turns, a measured coupling is an average, and can be far smaller.", "The remaining notes are on the crystal's structure and ground state.", "In a crystal of molecules, the gap in r²SCAN+rVV10 was typically 35 to 45% narrower than by G₀W₀ in our tests."], "caution": "Some of these results are doubtful; see the notes after them.", "structure": {"cell": {"a": 8.152, "b": 7.018, "c": 12.69}, "sites": [["N", "8e", 0.1692, 0.0951, 0.1319], ["H", "4d", 0.3834, 0.2888, 0.25], ["H", "4d", 0.4574, 0.6187, 0.25], ["H", "8e", 0.128, 0.0197, 0.0683], ["H", "8e", 0.1639, 0.2368, 0.1119], ["H", "8e", 0.3514, 0.6097, 0.6538], ["H", "8e", 0.4141, 0.094, 0.082], ["Pt", "4d", 0.001, 0.0695, 0.25], ["C", "4d", 0.4094, 0.1356, 0.25], ["C", "8e", 0.3432, 0.0454, 0.1503], ["Cl", "8e", 0.194, 0.5583, 0.1149]], "relaxed_in": "r²SCAN+rVV10", "starting_structure": "a measured one from the Crystallography Open Database"}, "values": {"sites": {"N": {"Vzz_1e21_V_per_m2": -2.54, "asymmetry": 0.9, "isotope": "14N", "quadrupole_coupling_size_MHz": 1.25, "highest_NQR_line_MHz": 1.22}, "H1": {"Vzz_1e21_V_per_m2": 2.66, "asymmetry": 0.02, "isotope": "2H", "quadrupole_coupling_size_MHz": 0.184, "highest_NQR_line_MHz": 0.139}, "H2": {"Vzz_1e21_V_per_m2": 2.66, "asymmetry": 0.01, "isotope": "2H", "quadrupole_coupling_size_MHz": 0.184, "highest_NQR_line_MHz": 0.139}, "H3": {"Vzz_1e21_V_per_m2": 3.23, "asymmetry": 0.06, "isotope": "2H", "quadrupole_coupling_size_MHz": 0.223, "highest_NQR_line_MHz": 0.171}, "H4": {"Vzz_1e21_V_per_m2": 3.04, "asymmetry": 0.06, "isotope": "2H", "quadrupole_coupling_size_MHz": 0.21, "highest_NQR_line_MHz": 0.161}, "H5": {"Vzz_1e21_V_per_m2": 2.66, "asymmetry": 0.05, "isotope": "2H", "quadrupole_coupling_size_MHz": 0.184, "highest_NQR_line_MHz": 0.14}, "H6": {"Vzz_1e21_V_per_m2": 2.67, "asymmetry": 0.06, "isotope": "2H", "quadrupole_coupling_size_MHz": 0.185, "highest_NQR_line_MHz": 0.141}, "Pt": {"Vzz_1e21_V_per_m2": null}, "C1": {"Vzz_1e21_V_per_m2": -0.9, "asymmetry": 0.86}, "C2": {"Vzz_1e21_V_per_m2": 3.1, "asymmetry": 0.25}, "Cl": {"Vzz_1e21_V_per_m2": 16.2, "asymmetry": 0.15, "Vzz_axis": "towards a neighbouring Pt", "isotope": "35Cl", "quadrupole_coupling_size_MHz": 32.1, "highest_NQR_line_MHz": 16.1}}}, "ground_state": {"method": "r²SCAN+rVV10", "program": "dft", "energy_above_hull_meV_per_atom": 139, "magnetic_order": "none"}, "notes_on_the_results": {"notes": ["In 10²¹ V/m², Vzz comes out as −6.57 (asymmetry 0.22) at Pt. That isn't given as a value, since it's what is left of large parts that cancel, on which our codes have disagreed.", "By Löwdin's projections, Cl's p orbital along the axis of Vzz holds 1.67 electrons, and the two across it 1.93 each on average. These counts move charge from anions to cations, so they compare only between sites with like neighbours, and to about 0.03 electron. In our tests such counts followed large changes of a gradient, but not always those of about 10%.", "Where the asymmetry is near 1, Vzz's sign and axis say little.", "The remaining notes are on the crystal's structure and ground state.", "Its volume ends 8% smaller than in the measured structure from which it began. The calculation leaves out thermal and zero-point expansion."]}, "run_times": {"this_property": ["r²SCAN+rVV10 single point with electric field gradients (72 atoms, 72 k-points): 31 s on 16 vCPUs (Intel Xeon).", "r²SCAN+rVV10 single point (72 atoms, 72 k-points): 48 s on 16 vCPUs (Intel Xeon).", "Together these used 21 vCPU-minutes."]}}